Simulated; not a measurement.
{"formula": "OsTe2", "space_group": "Pnnm", "property": "point defect", "of": {"defect": "Br on Te's site"}, "method": {"name": "r²SCAN supercell at one k-point, searched from several starting structures in PBEsol, corrected for its size, and set against HSE06's band edges", "program": "VASP 6.6.1, with our DFT code for the band edges and the permittivity, and pydefect 0.10.1 for the correction"}, "notes": ["Charges from +1 to −1 were calculated, in a supercell of 48 atoms whose images lie 10.6 Å apart. There, at one mean-value k-point, away from Γ, VASP relaxed twelve defect structures with PBEsol, and then, with r²SCAN, the best at each charge that the defect held. A relaxation stops, often at its first step in the second functional, once it is predicted to gain under 4 meV more in the first or 8 meV in the second, and that gain is counted. One that runs out of steps may have up to 50 meV left. The size correction (after Kumagai and Oba) uses a static permittivity of 18 to 27 by axis.", "Br₂ is taken as no richer than at 1000 K and 1 bar, and all else is at 0 K.", "Only the nearest neighbours are listed, so longer bonds may be left out."], "caution": "The crystal's structure or ground state is in some doubt; see the notes after the results.", "values": {"host_band_gap_eV": 1.12, "stable_charges": [1, 0, -1], "transition_levels": [{"charges": "+1/0", "above_valence_band_eV": 0.66, "below_conduction_band_eV": 0.46}, {"charges": "0/-1", "above_valence_band_eV": 0.96, "below_conduction_band_eV": 0.16}], "formation_energy_with_fermi_level_at_valence_band_top_eV": {"+1": 1.6, "0": 2.27, "-1": 3.23}, "formation_energy_with_fermi_level_in_mid_gap_eV": 2.16, "growth_for_these_energies": {"favours_the_defect": "most", "chemical_potentials_from_elements_at_0_K_eV": {"Br": -1.08, "Te": -0.22}, "in_equilibrium_with": ["Br₂ gas at 1000 K and 1 bar", "elemental Os"]}, "unpaired_electrons": {"+1": 0, "0": 1, "-1": 0}, "capture_of_a_carrier": {"charge_before": 0, "captures": "hole", "zero_phonon_line_eV": 0.66, "relaxation_energy_eV": 0.16, "mean_phonon_energy_meV": 19, "huang_rhys_factor": 8.5, "classical_barrier_to_nonradiative_capture_eV": 0.38, "emission_peak_if_radiative_eV": 0.5, "emission_width_at_300_K_eV": 0.22}}, "structure": {"cell": {"a": 5.32, "b": 6.436, "c": 4.072}, "sites": [["Os", "2a", 0, 0, 0], ["Te", "4g", 0.2224, 0.367, 0]], "relaxed_in": "r²SCAN", "starting_structure": "a calculated one from the Materials Cloud three-dimensional crystals database, as copied in the data set Massive Atomic Diversity"}, "ground_state": {"method": "r²SCAN", "program": "our DFT code", "energy_above_hull_meV_per_atom": 0, "magnetic_order": "none"}, "notes_on_the_results": {"notes": ["Aligned by the mean electrostatic potential, HSE06's valence-band top lies 0.30 eV below r²SCAN's, and its conduction-band bottom 0.07 eV above r²SCAN's, whose gap is 0.75 eV with the supercell's settings. These values leave out spin–orbit coupling, which narrows the ground state's gap by 0.03 eV. Unless it is said below, a deep level stays put while those edges move, so its depth changes by that edge's shift.", "At a charge of +1, it has 3 Os at 2.62 to 2.68 Å and 1 Te at 3.10 Å, where Te had 3 Os at 2.65 Å and 1 Te at 2.92 Å. At a charge of 0, with one unpaired electron and 46% of the atoms' spin on one Te and one Os, it has 3 Os at 2.64 to 2.67 Å and 1 Te at 3.19 Å, where Te had 3 Os at 2.65 Å and 1 Te at 2.92 Å. At a charge of −1, it has 3 Os at 2.65 Å, where Te had 3 Os at 2.65 Å and 1 Te at 2.92 Å (of which 1 Te is now 3.24 Å away), and lies 0.3 Å off the site.", "At a charge of 0 the defect can capture a hole from the valence-band top, which frees 0.66 eV. The atoms then move, by 2.0 amu^½ Å in mass-weighted distance, and give 0.16 eV to phonons, so the emission peaks at 0.50 eV. Of that relaxation, 0.03 eV is the correction for the cell's size, mostly for the ions' polarisation beyond it. The motion and its forces are only those within the cell. By the forces that set off that motion, the phonons' mean energy is 19 meV, and so the Huang–Rhys factor is 8.5. That makes the band 0.13 eV wide at half its height in the cold, and 0.22 eV at 300 K. The two states' parabolas cross 0.38 eV up, which is the classical barrier to capture without light. Any error in HSE06's gap passes into these energies. Stiff modes rule the phonons' mean energy, so the Huang–Rhys factor is a lower bound. In our tests in GaN, this method's emission peaks were 0.15 to 0.9 eV too low.", "At a charge of −1 the extra electrons spread widely from each of the search's usual starting structures that settled in PBEsol, whose conduction band lies too low. So four distorted starting structures were relaxed again at a k-point where that band lies 0.44 eV higher. The lowest structure that kept those electrons localised was relaxed in r²SCAN at the usual k-point, and kept them there too.", "The remaining notes are on the crystal's structure and ground state.", "Without spin–orbit coupling, a narrow gap in r²SCAN of a compound of Sb, Te, Hg or Tl can be too wide as well as too narrow."], "on_the_method": {"known_error": "Twenty donors' levels were 0.15 eV from measured ones on average, but the seven deeper than 0.1 eV were 0.4 off and the worst 1.4; formation energies were 0.5 eV off for Schottky and Frenkel pairs, nearly all in halides, and a like calculation of neutral oxygen vacancies was 0.8 eV off."}}, "run_times": {"this_property": ["Our DFT code, r²SCAN single point (6 atoms, 72 k-points): 5 s on 4 vCPUs (AMD EPYC).", "Our DFT code, HSE06 single point with band energies (6 atoms, 128 k-points, bands at 6 k-points): 76 s on 16 vCPUs (Intel Xeon).", "Our DFT code, HSE06 single point (6 atoms, 128 k-points): 75 s on 16 vCPUs (Intel Xeon).", "Our DFT code, r²SCAN single point with band energies (6 atoms, 180 k-points, bands at 4 k-points): 7 s on 4 vCPUs (AMD EPYC).", "Our DFT code, r²SCAN DFPT Γ-point phonons, permittivity and Born charges with their ground state (6 atoms, 160 k-points, further k-points of its own for the field's response): 35 s on 16 vCPUs (AMD EPYC).", "pydefect, finite-size charge corrections, 14 runs: 2 to 4 s each on 4 vCPUs (AMD EPYC), summing to 44 s.", "Its runs, timed or not, include those on the perfect crystal, and any on an element, but not those behind its hull of competing phases."]}}